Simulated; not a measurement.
{"formula": "LaNi4Sn12", "space_group": "Im-3", "property": "plasma frequency and Fermi velocity", "method": {"name": "r²SCAN", "program": "The DFT code and BoltzTraP2 26.3.1", "known_error": "In our tests on 28 metals, its plasma frequencies missed the measured ones by 13% in the median and were mostly too high, most of all in the magnets Fe and FeSn, at 1.7 and 2.6 times the measured."}, "notes": ["BoltzTraP2 interpolated the bands from 533 irreducible k-points. The sums over the Fermi surface are at 300 K, without spin–orbit coupling. The plasma frequency is Drude's, unscreened. All electrons are taken to have one mean free path λ, which isn't calculated. Correlations that make electrons heavier are left out.", "The remaining notes are on the crystal's structure and ground state.", "r²SCAN puts grey tin, the reference for Sn, about 0.1 eV per atom too far below white tin, the metal (against the real difference in Mehl et al., arXiv:2010.07168). So a metal's formation energy can be about 0.1 eV too high for each Sn atom, as our fit to measured intermetallics also finds, with a wide scatter. That changes its energy above the hull only where elemental Sn is a competing phase."], "values": {"plasma_frequency_eV": 3.33, "rms_fermi_velocity_1e5_m_per_s": 5.06, "resistivity_times_mean_free_path_1e-16_ohm_m2": 24.1}, "structure": {"cell": {"a": 9.184}, "sites": [["La", "2a", 0, 0, 0], ["Ni", "8c", 0.25, 0.25, 0.25], ["Sn", "24g", 0, 0.1682, 0.3388]], "relaxed_in": "r²SCAN", "starting_structure": "a calculated one from the Alexandria database"}, "ground_state": {"method": "r²SCAN", "program": "dft", "energy_above_hull_meV_per_atom": 38, "magnetic_order": "none"}, "notes_on_the_results": {"notes": ["On their own k-mesh, these sums have 0.38 states per eV and atom at the Fermi level."]}, "run_times": {"this_property": ["r²SCAN single point with band energies (17 atoms, 5×5×5 k-mesh, bands at 18 k-points): 23 s on 4 vCPUs (Intel Xeon).", "r²SCAN single point with band energies, 8 runs (17 atoms, 5×5×5 k-mesh): from 7 s (bands at 37 k-points) to 53 s (bands at 533 k-points) on 16 vCPUs, summing to 4.4 min.", "BoltzTraP2, band interpolation and Boltzmann transport, 5 runs (17 atoms, 6 bands): from 4 s (18 irreducible k-points) to 5 s (533 irreducible k-points) on 4 vCPUs (Intel Xeon), summing to 23 s.", "Together these used 74 vCPU-minutes."]}}